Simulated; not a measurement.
{"formula": "MnZrSnO6", "space_group": "P4_2nm", "property": "refractive index and optical absorption", "method": {"name": "r²SCAN+U by independent particles, moved to HSE06's gap, without excitons, local fields, phonons or spin–orbit coupling", "program": "dft", "known_error": "We have no test on magnets, and in our tests on 54 other crystals with direct gaps over 1.2 eV, it missed the refractive index measured below the gap by 3% on average."}, "notes": ["In a magnet one shift for all transitions is crude, and those within an ion's own shell, which colour many such crystals, are missing.", "The onsets share the error of HSE06's gap. In our tests on 44 magnetic insulators of 3d metals, HSE06 missed the measured gap, mostly an edge of absorption, by 0.7 eV on average, and was usually too wide.", "The remaining notes are on the crystal's structure and ground state.", "In our tests on oxides, the gap in r²SCAN with a U missed measured ones by 0.5 eV on average, and was about as often too wide as too narrow.", "r²SCAN+U can choose the wrong magnetic order, or give one to a crystal that really has none."], "structure": {"cell": {"a": 4.69, "c": 9.326}, "sites": [["Mn", "2a", 0, 0, 0], ["Zr", "2a", 0, 0, 0.3327], ["Sn", "2a", 0, 0, 0.6655], ["O", "4c", 0.1855, 0.1855, 0.8429], ["O", "4c", 0.1898, 0.1898, 0.155], ["O", "4c", 0.2102, 0.2102, 0.5006]], "relaxed_in": "r²SCAN+U (U = 1.7 eV on Mn)", "starting_structure": "a calculated one from the Alexandria database"}, "values": {"refractive_index_at_long_wavelengths": 2.24, "electronic_permittivity": 5.02, "refractive_index_at_589_nm": 2.34, "refractive_index_at_589_nm_by_polarisation": {"across c": 2.3, "along c": 2.42}, "birefringence_at_long_wavelengths": 0.117, "birefringence_at_589_nm": 0.118, "abbe_number": null, "onset_of_direct_absorption_at_1_per_μm_eV": 3.45, "onset_above_band_gap_eV": 0.73, "onset_of_direct_absorption_at_10_per_μm_eV": 3.84, "direct_absorption_at_589_nm_per_μm": 0, "efficiency_of_an_ideal_solar_cell_0.5_μm_thick_by_direct_absorption_percent": 1.5}, "ground_state": {"method": "r²SCAN+U", "program": "dft", "energy_above_hull_meV_per_atom": 84, "magnetic_order": "antiferromagnetic"}, "notes_on_the_results": {"notes": ["Every transition is moved up by 1.13 eV, which makes the least direct gap 2.72 eV, as in HSE06. That is also its band gap.", "The transition across r²SCAN+U's least direct gap is forbidden or nearly so: its Kane energy 2|p|²/m is under 0.01 eV. The first transition at that point whose mean Kane energy is 1 eV or more lies 1.16 eV higher.", "Direct absorption that is under 1 per μm, but can still matter in a thick piece, begins at the least direct gap of 2.72 eV.", "Some polarisation reaches 1 per μm at 3.40 eV, and at 3.62 eV all of them do, a spread of 0.22 eV. By axis, it is first reached at 3.40 eV across c and 3.62 eV along c.", "Up to 10 eV, the mean ε₂, smoothed, has peaks of 3.6 at 4.2 eV, 5.9 at 5.4 eV and 6.3 at 7.6 eV.", "The mean index rises by 0.0820 from 656 to 486 nm, for an Abbe number of 16.3, which doesn't count, since the crystal absorbs at or near those wavelengths.", "Sunlight (AM1.5G) offers 3.8 mA/cm² above the band gap of 2.72 eV, of which a film 500 nm thick on a mirror, with no reflection at its front, absorbs 0.7. With only the radiative loss of a perfect absorber with that gap, a film's efficiency would be 1.5%."]}, "run_times": {"this_property": ["HSE06 single point with band energies (36 atoms, 32 k-points, bands at 1 k-point, spin-polarised): 1.8 min on 32 vCPUs (AMD EPYC).", "r²SCAN+U single point with independent-particle optics, 2 runs (36 atoms, 100 k-points, spin-polarised): 51 s (1 k-point for the optics, 89 empty bands) and 20 min (135 empty bands) on 16 vCPUs (AMD EPYC).", "Together these used 6.5 vCPU-hours."]}}